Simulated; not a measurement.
{"reaction": "Si(NMe2)3(NiPr2) → Si(NMe2)3 + NiPr2", "what": "Loss of NiPr2 from (diisopropylamino)tris(dimethylamino)silane as a radical, in the gas", "ligands": {"NMe2": "dimethylamido", "NiPr2": "diisopropylamido"}, "about": "Each species is calculated as one uncharged molecule in vacuum, in its lowest form found, whatever its form in a real solid, liquid or vapour. Molecules are chosen to fill series, and some have never been made.", "series": ["Loss of NiPr2 from M(NMe2)3(NiPr2) as a radical, in the gas", "Loss of X from Si(NMe2)3X as a radical, in the gas", "Loss of NiPr2 from Si(NiPr2)Z3 as a radical, in the gas"], "method": {"program": "The DFT code, in Gaussian basis sets, with all electrons and scalar relativity (X2C).", "structures": "Shapes, conformers and spins were searched with the learned potential OrbMol-v2. The lowest few of each spin were then relaxed in PBE0-D3(BJ), which also gave the harmonic vibrations. That used x2c-TZVPPall on C and H, and the energies' basis on other atoms.", "energies": "Single points on those structures, each with a search for lower electronic states, in x2c-TZVPPall (quadruple zeta from K on) with added diffuse functions, and with no counterpoise correction. Open shells are unrestricted, and so is a singlet where that lowers it. Each species has the spin that is lowest in ωB97M-V, which is the main method. ωB97M(2) is a double hybrid.", "CCSD(T)": "On restricted Hartree–Fock orbitals, in x2c-TZVPPall, plus MP2's change on going to x2c-QZVPPall with added diffuse functions. Hf to Hg instead have cc-pwCVTZ-PP and cc-pwCVQZ-PP, with core potentials. The valence is correlated, with any shells just under it, and the rest is frozen. It isn't extrapolated to a complete basis.", "thermal_terms": "An ideal gas at 1 bar, of rigid rotors with PBE0-D3(BJ)'s unscaled harmonic vibrations. The entropy of modes under about 100 cm⁻¹ is damped by Grimme's formula. Only one conformer counts, so entropies and free energies of floppy molecules are rough. All the methods share these terms, and the spin–orbit shift.", "charges_and_bond_orders": "Intrinsic charges and spin populations come from the DFT code's own form of intrinsic atomic orbitals, and bond orders are Wiberg–Mayer indices in similar orbitals.", "spin_orbit_coupling": "Only degenerate radicals' first-order lowering is counted, from their PBE0 orbitals, or for a free atom from the DFT code's built-in PBE atom."}, "check_against_measurements": "This reaction counts as unchecked, as the check had too few cases like it. On 36 measured main-group bond enthalpies (nearly all to H, halogens or alkyls, and none of them to Ga or In), ωB97M-V is off by a mean of 10 kJ/mol (3.1%), and passes the marks that were set beforehand.", "check_of_the_search": "Of 139 random reactions that were searched again, with 2.5 times the effort and other random starts, 0 of 263 species and 2 of 32 saddles came out over 4 kJ/mol lower. The largest fall in a barrier was 41 kJ/mol (13%). The reaction enthalpies moved by a mean of 0.1 kJ/mol (0.04%). That leaves out 1 whose repeat hadn't ended.", "products_less_reactants": {"enthalpy_at_298_K_kJ_per_mol": {"ωB97M-V": 404.5, "PBE0-D3(BJ)": 369.2, "r²SCAN-D4": 348.7, "ωB97M(2)": 398.5, "CCSD(T)": 395.6}, "agreement": "The 5 values agree on its sign. They span 56 kJ/mol, or 14% of ωB97M-V's.", "its_parts_kJ_per_mol": {"ωB97M-V electronic energy": 418.9, "spin–orbit shift": 0.0, "PBE0-D3(BJ) zero-point energy": -19.0, "heating to 298 K": 4.6}, "PBE0-D3(BJ)_entropy_at_298_K_J_per_mol_K": 246, "ωB97M-V_Gibbs_energy_at_1_bar_kJ_per_mol": {"298 K": 331, "500 K": 283, "700 K": 236}, "D3(BJ)_dispersion's_part_of_PBE0's_value_kJ_per_mol": 46.9}, "the_broken_bond_in_PBE0-D3(BJ)": {"ligand": "NiPr2", "distances_Å": {"Si–N": 1.732}, "bond_order": 0.84, "relaxed_force_constant_N_per_m": 391, "ligand's_intrinsic_charge_e": -0.34, "ligand's_Bader_charge_e": -0.78, "electronic_energy_to_part_the_unrelaxed_fragments_kJ_per_mol": 421, "their_relaxation_afterwards_kJ_per_mol": {"the rest": -16, "the ligand": -23}}, "ceilings_on_the_rate": {"method": "A rough ceiling, as no path was searched: the equilibrium constant, times the rate at which the two products would rejoin if every collision of hard spheres 5 Å across did so, and at most kT/h. A barrier to rejoining, a change of spin or the need to line up makes the real rate lower, perhaps by powers of ten. It's the forward rate alone, in the high-pressure limit, so a small molecule at a reactor's pressure can be far slower, and a surface far faster. The rates aren't checked against measurements, and an error of 10 kJ/mol changes one 8-fold at 300 °C. The methods share their entropies, whose error can be tenfold too, and isn't in the spread.", "200 °C": {"log10_of_the_rate_per_s": {"ωB97M-V": -22.2, "PBE0-D3(BJ)": -18.3, "r²SCAN-D4": -16.1, "ωB97M(2)": -21.6, "CCSD(T)": -21.3}, "spread_across_methods_in_powers_of_ten": 6.2, "in_ωB97M-V": {"set_by": "the products' parting", "ΔH_kJ_per_mol": 403, "log10_of_the_prefactor_of_exp(−ΔH/RT)_per_s": 22.3}}, "300 °C": {"log10_of_the_rate_per_s": {"ωB97M-V": -14.6, "PBE0-D3(BJ)": -11.3, "r²SCAN-D4": -9.5, "ωB97M(2)": -14.0, "CCSD(T)": -13.7}, "spread_across_methods_in_powers_of_ten": 5.1, "in_ωB97M-V": {"set_by": "the products' parting", "ΔH_kJ_per_mol": 403, "log10_of_the_prefactor_of_exp(−ΔH/RT)_per_s": 22.1}}, "400 °C": {"log10_of_the_rate_per_s": {"ωB97M-V": -9.2, "PBE0-D3(BJ)": -6.4, "r²SCAN-D4": -4.9, "ωB97M(2)": -8.7, "CCSD(T)": -8.5}, "spread_across_methods_in_powers_of_ten": 4.3, "in_ωB97M-V": {"set_by": "the products' parting", "ΔH_kJ_per_mol": 402, "log10_of_the_prefactor_of_exp(−ΔH/RT)_per_s": 22.0}}}, "species": [{"species": "Si(NMe2)3(NiPr2)", "name": "(diisopropylamino)tris(dimethylamino)silane", "formula": "C12H32N4Si", "spin": "singlet", "starts_relaxed": {"by the learned potential": 48, "by DFT, until clearly higher": 1}, "in_PBE0-D3(BJ)": {"bonds_to_the_centre": [{"ligand": "NMe2", "count": 3, "distances_Å": {"Si–N": 1.728}, "bond_order": 0.8, "relaxed_force_constant_N_per_m": 398, "ligand's_intrinsic_charge_e": -0.38}, {"ligand": "NiPr2", "count": 1, "distances_Å": {"Si–N": 1.732}, "bond_order": 0.84, "relaxed_force_constant_N_per_m": 391, "ligand's_intrinsic_charge_e": -0.34}], "angles_degrees": {"N–Si–N": [103, 105, 110, 111, 113, 115]}, "centre's_charge_e": {"intrinsic": 1.47, "Bader": 3.15}, "dipole_moment_D": 0.29, "highest_filled_level_eV": -5.77, "orbital_gap_eV": 5.53, "zero_point_energy_kJ_per_mol": 1171.7, "entropy_at_298_K_J_per_mol_K": 654, "strongest_harmonic_infrared_bands_[cm⁻¹,km/mol]": [[1022, 347], [1328, 204], [2967, 166], [2975, 455], [3004, 324]], "atoms_Å": "Si 0.000 0.000 0.000; C -0.634 0.186 2.702; N -0.550 0.826 1.416; C -1.110 2.150 1.431; H -0.113 -0.769 2.700; H -1.674 0.002 3.012; H -0.173 0.812 3.477; H -2.188 2.148 1.654; H -0.966 2.641 0.470; H -0.625 2.767 2.200; C 0.905 -2.415 1.091; N 1.191 -1.178 0.416; C 2.604 -0.940 0.280; H 1.286 -3.280 0.528; H -0.169 -2.549 1.217; H 1.367 -2.453 2.089; H 2.788 -0.051 -0.318; H 3.094 -1.786 -0.220; H 3.100 -0.807 1.253; C 0.694 1.304 -2.379; N 0.700 1.260 -0.943; C 1.558 2.263 -0.366; H -0.020 0.588 -2.776; H 0.404 2.301 -2.739; H 1.682 1.079 -2.808; H 1.216 3.276 -0.622; H 2.593 2.174 -0.727; H 1.573 2.177 0.721; C -3.369 -0.561 0.398; C -2.630 -0.435 -0.929; C -2.787 0.957 -1.525; N -1.233 -0.871 -0.849; C -0.940 -2.105 -1.583; C -1.761 -3.295 -1.093; C -1.094 -1.969 -3.096; H -4.433 -0.349 0.267; H -3.267 -1.569 0.800; H -2.972 0.137 1.134; H -3.124 -1.119 -1.624; H -3.844 1.221 -1.604; H -2.347 1.004 -2.521; H -2.301 1.713 -0.908; H 0.111 -2.326 -1.386; H -1.420 -4.213 -1.576; H -2.822 -3.180 -1.329; H -1.671 -3.425 -0.015; H -0.885 -2.923 -3.584; H -2.109 -1.677 -3.375; H -0.405 -1.230 -3.504"}}, {"species": "Si(NMe2)3", "name": "tris(dimethylamido)silicon", "formula": "C6H18N3Si", "spin": "doublet", "⟨S²⟩_in_ωB97M-V": 0.752, "starts_relaxed": {"by the learned potential": 32, "by DFT, until clearly higher": 1}, "in_PBE0-D3(BJ)": {"bonds_to_the_centre": [{"ligand": "NMe2", "count": 3, "distances_Å": {"Si–N": 1.728}, "bond_order": 0.89, "relaxed_force_constant_N_per_m": 370, "ligand's_intrinsic_charge_e": -0.33}], "angles_degrees": {"N–Si–N": [108, 110]}, "centre's_charge_e": {"intrinsic": 1.02, "Bader": 2.32}, "centre's_intrinsic_spin_population": 0.68, "dipole_moment_D": 0.96, "highest_filled_level_eV": -4.45, "orbital_gap_eV": 3.3, "zero_point_energy_kJ_per_mol": 650.1, "entropy_at_298_K_J_per_mol_K": 510, "strongest_harmonic_infrared_bands_[cm⁻¹,km/mol]": [[1016, 439], [1243, 182], [1325, 171], [2982, 630], [3016, 274]], "atoms_Å": "Si 0.000 0.000 0.000; C -2.294 -1.256 -1.024; N -1.234 -1.208 -0.052; C -1.082 -2.426 0.703; H -3.261 -1.434 -0.537; H -2.355 -0.309 -1.560; H -2.146 -2.060 -1.758; H -0.238 -2.343 1.391; H -0.901 -3.293 0.054; H -1.980 -2.638 1.297; C 0.064 0.941 -2.590; N -0.280 1.191 -1.214; C -0.769 2.521 -0.964; H -0.813 1.019 -3.247; H 0.477 -0.064 -2.700; H 0.816 1.653 -2.955; H -0.973 2.652 0.098; H -1.700 2.715 -1.516; H -0.042 3.284 -1.272; C 1.098 1.516 2.009; N -0.021 0.727 1.562; C -1.047 0.552 2.556; H 1.855 1.578 1.225; H 1.572 1.080 2.899; H 0.791 2.539 2.265; H -0.662 0.051 3.454; H -1.862 -0.047 2.151; H -1.459 1.520 2.874"}}, {"species": "NiPr2", "name": "diisopropylaminyl radical", "formula": "C6H14N", "smiles": "CC(C)[N]C(C)C", "spin": "doublet", "⟨S²⟩_in_ωB97M-V": 0.754}], "run_times": ["search over shapes, conformers and spins, with the learned potential OrbMol-v2, 3 runs (21 to 49 atoms): 61 to 252 s each on 4 vCPUs (AMD EPYC, Intel Xeon).", "PBE0-D3(BJ) relaxations and vibrations, in the DFT code, 2 runs (28 to 49 atoms): 95 to 583 s each on 16 vCPUs (AMD EPYC).", "single points in four functionals, with PBE0's charges and bond orders, in the DFT code, 2 runs (28 to 49 atoms): 55 to 585 s each on 16 vCPUs (AMD EPYC).", "PBE0-D3(BJ) relaxations and vibrations, in the DFT code (21 atoms): 71 s on 8 vCPUs (AMD EPYC).", "single points in four functionals, with PBE0's charges and bond orders, in the DFT code (21 atoms): 65 s on 8 vCPUs (AMD EPYC).", "CCSD(T) in a triple-zeta basis, and MP2 in a quadruple-zeta one, in the DFT code, 2 runs (28 to 49 atoms): 60 to 273 s each on one H200.", "CCSD(T) in a triple-zeta basis, and MP2 in a quadruple-zeta one, in the DFT code, in which at least one calculation stopped for want of memory (21 atoms): 104 s on 16 vCPUs (AMD EPYC).", "CCSD(T) in a triple-zeta basis, and MP2 in a quadruple-zeta one, in the DFT code (21 atoms): 586 s on 32 vCPUs (AMD EPYC).", "PBE0-D3(BJ) single points of the two unrelaxed fragments, in the DFT code (28 atoms): 15 s on 16 vCPUs (AMD EPYC)."]}